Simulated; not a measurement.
{"formula": "La5Sb4S", "space_group": "I4/m", "property": "electric field gradients and quadrupole couplings", "method": {"name": "r²SCAN+rVV10", "program": "dft", "known_error": "In our tests on 74 crystals, 83 quadrupole couplings of various elements lay typically 10% from the measured ones, and within 25% four times in five, though small ones can be far off."}, "notes": ["The gradients are for atoms at rest. Vzz is the tensor's principal value of largest size. A coupling is the size of eQVzz/h, for the isotope's tabulated quadrupole moment Q (Stone, IAEA, INDC(NDS)-0833, 2021). A site's number counts its element's sites in the structure's order.", "Spin–orbit coupling is left out, which can move the gradients at and beside Sb. In our tests it moved some heavy elements' by next to nothing, and Bi's in Bi₂Se₃ by over half."], "caution": "Some of these results are doubtful; see the notes after them.", "structure": {"cell": {"a": 10.122, "c": 6.43}, "sites": [["La", "2a", 0, 0, 0], ["La", "8h", 0.2097, 0.4022, 0], ["Sb", "8h", 0.0961, 0.6995, 0], ["S", "2b", 0, 0, 0.5]], "relaxed_in": "r²SCAN+rVV10", "starting_structure": "a calculated one from the Alexandria database"}, "values": {"sites": {"La1": {"Vzz_1e21_V_per_m2": 12.5, "asymmetry": 0.0, "isotope": "139La", "quadrupole_coupling_size_MHz": 62.2, "highest_NQR_line_MHz": 13.3}, "La2": {"Vzz_1e21_V_per_m2": 4.36, "asymmetry": 0.09, "isotope": "139La", "quadrupole_coupling_size_MHz": 21.7, "highest_NQR_line_MHz": 4.65}, "Sb": {"Vzz_1e21_V_per_m2": -0.46, "asymmetry": 0.05, "Vzz_axis": "at right angles to c", "isotope": "121Sb", "quadrupole_coupling_size_MHz": 6.07, "highest_NQR_line_MHz": 1.82}, "S": {"Vzz_1e21_V_per_m2": 0.99, "asymmetry": 0.0, "isotope": "33S", "quadrupole_coupling_size_MHz": 1.66, "highest_NQR_line_MHz": 0.831}}}, "ground_state": {"method": "r²SCAN+rVV10", "program": "dft", "energy_above_hull_meV_per_atom": 22, "magnetic_order": "none"}, "notes_on_the_results": {"notes": ["At Sb, a coarser mesh of k-points changes the gradient by 8%.", "Among the atoms of Sb, Vzz lies along 2 different directions.", "By Löwdin's projections, Sb's p orbital along the axis of Vzz holds 1.30 electrons, and the two across it 1.30 each on average. These counts move charge from anions to cations, so they compare only between sites with like neighbours, and to about 0.03 electron. In our tests an imbalance of under 0.2 electron followed the gradient poorly.", "At La1, La2 and S, a coarser mesh of k-points may change the gradient by up to a quarter, or by 0.04 × 10²¹ V/m² where it is small."]}, "run_times": {"this_property": ["r²SCAN+rVV10 single point with electric field gradients, 2 runs (10 atoms): 22 s (640 k-points) and 28 s (1,215 k-points) on 16 vCPUs (AMD EPYC).", "r²SCAN+rVV10 single point (10 atoms, 320 k-points): 23 s on 16 vCPUs (AMD EPYC).", "Together these used 19 vCPU-minutes."]}}